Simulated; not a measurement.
{"formula": "La3HfBi5", "space_group": "P6_3/mcm", "property": "surface energy and work function", "of": {"face": "(1 0 -1 0)", "termination": "La, with Bi at 0.41 Å beneath it as cut"}, "method": {"name": "r²SCAN+rVV10 on a slab", "program": "dft", "known_error": "In our r²SCAN tests, work functions were 0.2 eV too low on average and up to 0.7 (37 faces of 16 crystals), and five elements' mean surface energies within 21% of measurement; compounds' are untested."}, "notes": ["The surface stress is rough: in our test on one face of a metal, it went from 0.8 to 1.9 N/m with the mesh and the thickness.", "The cut breaks 18.8 La–Bi (3.47 to 3.54 Å) and 6.3 La–La (4.00 Å) bonds per nm², for the two new faces together.", "The slab is bare and stoichiometric. A learned potential (PET-OMat) chose its cut and starting positions, from which r²SCAN+rVV10 relaxed it. A reconstruction may have been missed, and no other thickness was tried.", "The values leave out spin–orbit coupling."], "structure": {"cell": {"a": 9.812, "c": 6.507}, "sites": [["La", "6g", 0.3811, 0, 0.25], ["Hf", "2b", 0, 0, 0], ["Bi", "4d", "1/3", "2/3", 0], ["Bi", "6g", 0.7416, 0, 0.25]], "relaxed_in": "r²SCAN+rVV10", "starting_structure": "a measured one from the Crystallography Open Database", "slab": {"atoms": 36, "thickness_A": 17.0, "surface_cell": {"a": 6.51, "b": 9.81, "gamma": 90.0}}}, "values": {"surface_energy_J_per_m2": 0.69, "work_function_eV": 3.36, "tensile_surface_stress_averaged_over_directions_N_per_m": 0.5, "outer_atoms_move_out_from_slab_middle_A": {"La": -0.3}}, "ground_state": {"method": "r²SCAN+rVV10", "program": "dft", "energy_above_hull_meV_per_atom": 0, "magnetic_order": "none"}, "run_times": {"this_property": ["The learned potential PET-OMat, first guess at the structure, which DFT may not use (18 atoms): 10 s on 4 vCPUs (AMD EPYC).", "The learned potential PET-OMat, screening and relaxations of candidate slabs, 3 runs (at most 112 atoms): from 47 s (1 face) to 5.0 min (11 faces) on 16 vCPUs, summing to 6.9 min.", "r²SCAN+rVV10 relaxation in a fixed cell, 5 runs (cell with vacuum): from 46 s (36 atoms, 16 k-points, 6 steps) to 5.3 min (72 atoms, 12 k-points, 7 steps) on 16 vCPUs (Intel Xeon), summing to 12 min.", "r²SCAN+rVV10 single point, 9 runs: from 25 s (18 atoms, 360 k-points) to 4.9 min (72 atoms, 24 k-points, cell with vacuum) on 16 vCPUs (Intel Xeon), summing to 18 min.", "Together these used 9.9 vCPU-hours.", "These runs were for 5 cuts of its faces together."]}}